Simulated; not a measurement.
{"step": "Al(N(CH3)2)I* → AlI* + N(CH3)2*", "face": "Al₃Ta(110)", "about": "Part of a network of reactions for the thermal atomic layer deposition of Al3Ta on itself. The slab was cut from the crystal at rev-vdW-DF2's lattice (a = 3.846, c = 8.550 Å), and is 8.1 Å thick, with its lowest 57% of atoms held and Al outermost. In rev-vdW-DF2 it had the lowest surface energy of 23 endings of 9 low-index faces that aren't polar, each in its smallest cell, at chemical potentials midway between those of the film's equilibria with its two neighbouring solids. In rev-vdW-DF2's tests of this slab with Cl, CO and an adatom, a finer k-mesh than the energies' moved an energy of adsorption by up to 0.01 eV (0.7%), a wider cell (where the site was the same) by 0.01 eV (0.6%), and more held layers by 0.04 eV (2.3%), where the percentages are of those energies' mean size.", "method": "Plane-wave PAW DFT in our DFT code. rev-vdW-DF2 made the structures and vibrations, from starts that learned potentials proposed, and r²SCAN+rVV10, optB88-vdW and RPBE are single points on those structures. optB88-vdW is close kin to rev-vdW-DF2, so their agreement shows little, and RPBE has no dispersion, so it binds large fragments too weakly. A star marks what is adsorbed. Each fragment is alone in its cell on a clean face, where a film that grows is crowded and rough. Energies are electronic, with no zero-point energy unless they say so. The slab is Al66Ta18, with its lowest 48 atoms held, in a cell of 1.40 nm² by 25 Å, with a dipole correction. Its k-mesh is 2×2 shifted for structures and 3×3 for energies, which are extrapolated from a Gaussian smearing of 0.2 eV. Each energy had a search for lower electronic states. rev-vdW-DF2's also tested for a magnet, and the other methods have spin only where it found one. Wavenumbers are with the slab held still, so by the reduced mass the stretch of a bond to one of its atoms is too low, by up to about half where that atom is much the lighter. Reactants and products are each at their lowest found, and apart, from runs that aren't among those timed here. Atoms count as bonded within 1.22 times the sum of their covalent radii plus 0.1 Å, and hollows of different stacking aren't told apart.", "search": "The learned potential PET-MAD began 18 scans and 40 guesses with the bonds half made, and refined the lowest, which it also tried at 24 other places. Another learned potential climbed from 32 copies of the lowest tops. DFT tried 2 of the lowest paths, and a lower one may exist. Moves between sites and conformers are taken to be faster than the step. One calculator jumped between all these structures, which is the likely cause of any warning on its trajectory's energy.", "known_errors": ["Against 15 barriers of small molecules on Ru, Rh, Ir and NiAl, derived from measurements (three are those of functionals that match molecular beams, one of them RPBE), the mean absolute error was 0.41 eV (46% of the mean size) in rev-vdW-DF2, 0.50 (55%) in r²SCAN+rVV10, 0.35 (39%) in optB88-vdW and 0.16 (18%) in RPBE. On average rev-vdW-DF2 put the 7 from the gas 0.56 eV (77%) too low, the 5 splittings on the surface 0.29 eV (31%) too low and the 3 recombinations 0.28 eV (22%) too high. In rev-vdW-DF2, 29 differences between them of over 0.2 eV (0.87 on average) were 58% off, and 86% had the right sign. So rev-vdW-DF2 missed our pass mark (0.2 eV and 25%, with differences under 50% off and 85% right in sign). RPBE met it. Trends between faces are barely tested. No measured case had a halogen, a precursor or a large ligand, or was on Mo or a silicide.", "In all 26 whole reactions that were checked against tabulated enthalpies (of metal halides, carbonyls and RuO₄), all four methods put the way from the gaseous precursor to the film too far uphill, by a mean 1.6 to 1.9 eV a molecule (47% to 57% of the mean size). Their spread doesn't show this error, and how it's shared among the steps is unknown.", "A random 162 steps were searched again on PET-MAD alone, about three times as hard and from another seed. In rev-vdW-DF2 its top was over 0.1 eV lower (about 14% of a typical barrier) in 24, and that much higher in 11. Only 10 of the lower ones were converged saddles that lead to the products, and those were at most 0.5 eV lower.", "As a test of the program alone, VASP made r²SCAN+rVV10 single points on the same structures for 1099 steps of smaller fragments without spin. Its barriers differed from our DFT code's by a mean 0.004 eV (0.6% of their mean size), and by at most 0.03."], "outcome": "The top is a saddle that was converged on DFT's forces, with a negative curvature along its mode. DFT relaxations from its two sides gave the structures before and after it. Those could stop at 0.05 eV/Å, so either may be a shelf and no true minimum.", "top_above_the_reactants_eV": {"rev-vdW-DF2": 1.13, "r²SCAN+rVV10": 1.27, "optB88-vdW": 1.12, "RPBE": 1.08, "range": "0.19 eV, 17% of their mean size (0.15 eV without RPBE)"}, "reaction_energy_eV": {"rev-vdW-DF2": 0.61, "r²SCAN+rVV10": 0.78, "optB88-vdW": 0.6, "RPBE": 0.59, "range": "0.19 eV, 29% of their mean size (0.18 eV without RPBE)", "signs": "agree"}, "rates": {"about": "By transition-state theory, at kT/h over the highest in free energy of the top and the two sides, with no tunnelling, diffusion or count of equivalent paths. Where two fragments meet, a constant is per site, and is to be multiplied by both coverages. The adsorbate's atoms vibrate harmonically on a rigid slab, with imaginary modes and those under 50 cm⁻¹ raised to that, which understates the entropy of what is loosely bound.", "°C": [200, 300, 400], "forward": {"rev-vdW-DF2_zero_point_change_to_the_top_eV": -0.04, "rev-vdW-DF2_prefactor_over_the_top_at_300_°C_per_s": "1.0e+13", "log10_rate_constant_per_s": {"rev-vdW-DF2": [1.3, 3.4, 4.9], "r²SCAN+rVV10": [-0.1, 2.2, 3.8], "optB88-vdW": [1.5, 3.5, 5.0], "RPBE": [1.9, 3.9, 5.3], "range": [2.0, 1.7, 1.5], "range_without_RPBE": [1.6, 1.3, 1.2]}}, "backward": {"rev-vdW-DF2_zero_point_change_to_the_top_eV": -0.03, "rev-vdW-DF2_prefactor_over_the_top_at_300_°C_per_s": "1.2e+13", "log10_rate_constant_per_s": {"rev-vdW-DF2": [7.8, 8.7, 9.4], "r²SCAN+rVV10": [8.2, 9.1, 9.7], "optB88-vdW": [7.8, 8.8, 9.4], "RPBE": [8.2, 9.1, 9.7], "range": [0.4, 0.4, 0.3], "range_without_RPBE": [0.4, 0.4, 0.3]}}}, "in_rev-vdW-DF2": {"apart": {"Al(N(CH3)2)I*": "Al to 4 Al and 1 Ta; N to 1 Al", "AlI*": "Al to 4 Al and 1 Ta; I to 1 Al", "N(CH3)2*": "N to 2 Al"}, "along_the_path": {"before": {"eV_against_the_top_on_the_structures_mesh": -1.16, "parting_Al1–N6_Å": 1.95, "bonded": "Al to 4 Al and 1 Ta; N to 1 Al"}, "top": {"eV_against_the_top_on_the_structures_mesh": 0.0, "parting_Al1–N6_Å": 3.0, "bonded": "Al to 3 Al and 1 Ta; N to 1 Al"}, "after": {"eV_against_the_top_on_the_structures_mesh": -0.6, "parting_Al1–N6_Å": 3.86, "bonded": "Al to 4 Al and 1 Ta; N to 2 Al; I to 1 Al"}}, "at_the_top": {"bonds_to_the_slab_Å": {"Al1–Al(s)": [2.52, 2.8, 2.94], "Al1–Ta(s)": [2.63], "N6–Al(s)": [1.89]}, "own_bonds_Å": {"C2–N6": 1.46, "N6–C7": 1.46, "Al1–I11": 2.55}, "bader_charge_e": "not given, as its basins were doubtful", "work_function_eV": {"clean": 4.01, "with_it": 4.11}, "d_band_centre_of_the_bonded_atoms_when_clean_eV": 0.47, "largest_move_of_a_slab_atom_Å": 0.36, "wavenumbers_cm-1": "187i 15 24 76 88 121 128 151 202 221 223 258 263 386 477 921 1036 1069 1110 1131 1219 1386 1405 1410 1423 1438 1457 2863 2871 2899 2911 2958 2975", "structure_Å": "Al1 0.00 0.00 1.27; C2 2.44 -2.63 2.87; H3 3.43 -2.81 3.35; H4 2.15 -3.55 2.34; H5 1.71 -2.45 3.68; N6 2.50 -1.50 1.95; C7 3.03 -0.31 2.62; H8 2.43 -0.05 3.51; H9 4.07 -0.46 2.95; H10 3.02 0.56 1.94; I11 -0.56 1.36 3.35; Ta(s) 0.54 0.38 -1.28; Al(s) -0.86 2.50 -0.02; Al(s) 1.87 -1.78 0.19; Al(s) -0.97 -2.07 0.22"}}, "notes_on_the_results": {"doubts": ["AlI* moves an atom of the slab by 0.86 Å, so it doesn't simply lie on the face as that was cut."]}, "run_times": ["a search for a fragment's poses with the learned potential PET-MAD (95 atoms): 559 s on 16 vCPUs (AMD EPYC).", "a search for a step's saddles with the learned potential PET-MAD (95 atoms): 780 s on 16 vCPUs (Intel Xeon).", "rev-vdW-DF2 search for a saddle and its ends in our DFT code, with the learned potential PET-MAD choosing the steps (95 atoms): 598 s on 16 vCPUs (AMD EPYC).", "rev-vdW-DF2 relaxation of a slab in our DFT code (84 atoms): 35 s on 16 vCPUs (AMD EPYC).", "rev-vdW-DF2 single point on a slab in our DFT code, with a search for lower electronic states, 3 runs (84 to 95 atoms): 18 to 244 s each on 16 vCPUs (AMD EPYC).", "r²SCAN+rVV10 single point on a slab in our DFT code, with a search for lower electronic states, 2 runs (84 to 95 atoms): 126 to 335 s each on 16 vCPUs (AMD EPYC, Intel Xeon).", "optB88-vdW single point on a slab in our DFT code, with a search for lower electronic states, 2 runs (84 to 95 atoms): 29 to 114 s each on 16 vCPUs (AMD EPYC).", "RPBE single point on a slab in our DFT code, with a search for lower electronic states, 2 runs (84 to 95 atoms): 28 to 41 s each on 16 vCPUs (AMD EPYC).", "searches for saddles and their ends with a learned potential, and not DFT (95 atoms): 45 s on one shared H100.", "rev-vdW-DF2 force constants of an adsorbate by finite differences in our DFT code, 2 runs (95 atoms): 713 to 791 s each on 16 vCPUs (AMD EPYC)."]}